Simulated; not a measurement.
{"formula": "Pr2SmN3", "space_group": "P-3m1", "property": "relaxed structure and formation energy", "method": {"name": "r²SCAN", "program": "our DFT code", "known_error": "On compounds of trivalent lanthanides with 4f in the core in our tests, it missed measured volumes by 1.5% and five formation enthalpies by 0.1 eV per atom on average. Its competing phases and elements may have used any of our builds. Put on one zero, their energies agreed within 0.13 meV per atom in nine of ten, but about one magnetic run in fifty ended in another state."}, "notes": ["A learned potential took the relaxation's first steps, and DFT finished it. No distortion of lower symmetry was looked for, except any that an order of spins or orbitals brings, so the crystal may be unstable against one.", "The hull is built from a list of measured and predicted phases of these elements, in the same method. Most of those were relaxed by a learned potential and then loosely by DFT, which in a few left the potential's cell as it was.", "A label such as N1 counts that element's sites, in the structure's order.", "The formation energy is relative to double hcp Pr, rhombohedral Sm and N₂ molecules.", "Our list of phases has no other structure of this formula, so none was compared.", "Pr and Sm are calculated as trivalent, with their 4f electrons held in the core, so those moments and levels are left out. Their PAW files are pslibrary's, regenerated with an added f projector that was set by agreement with VASP.", "Holding 4f in the core leaves false steps in formation energy from one lanthanide to the next. The energy above the hull mostly cancels these steps. A frozen 4f shell overstates the lanthanides' contraction. In our r²SCAN tests against measured cells, insulators' volumes were typically 2% too large with Pr or Nd and 1 to 2% too small with Dy to Tm, against 0.5% too large with Y, La or Lu. Sm's empty 4f level may really lie below the conduction band, and narrow the gap."], "caution": "Some of these results are doubtful; see the notes after them.", "values": {"formation_energy_eV_per_atom": -1.575, "energy_above_hull_meV_per_atom": 7, "band_gap_eV": 0.11, "gap_is_direct": false, "least_direct_gap_eV": 0.21, "density_g_per_cm3": 7.63, "volume_Å3_per_atom": 17.19, "magnetic_order_without_4f_moments": "none", "dimensions_of_bonding": 3, "is_polar": false, "nearest_neighbours_Å": {"Sm–N": 2.55, "Pr–N": 2.6}, "neighbours": {"Pr": "6 N at 2.60 Å, 3 Sm at 3.63 Å and 9 Pr (6 at 3.65 and 3 at 3.69 Å) [PrN₆ octahedron]", "Sm": "6 N at 2.55 Å, 6 Pr at 3.63 Å and 6 Sm at 3.65 Å [SmN₆ octahedron]", "N1": "6 Pr at 2.60 Å", "N2": "3 Sm at 2.55 Å and 3 Pr at 2.60 Å"}, "lowest_mixture_of_other_formulas": [{"formula": "PrN", "space_group": "Fm-3m", "share_of_atoms": 0.667, "formation_energy_eV_per_atom": -1.501, "structure_is_from": "the Materials Project"}, {"formula": "SmN", "space_group": "Fm-3m", "share_of_atoms": 0.333, "formation_energy_eV_per_atom": -1.745, "structure_is_from": "the Materials Project"}], "energy_above_that_mixture_meV_per_atom": 7}, "structure": {"cell": {"a": 3.649, "c": 8.944}, "sites": [["Pr", "2d", "1/3", "2/3", 0.3305], ["Sm", "1a", 0, 0, 0], ["N", "1b", 0, 0, 0.5], ["N", "2d", "1/3", "2/3", 0.8393]], "relaxed_in": "r²SCAN", "before_relaxation": {"source": "a calculated one from the Open Quantum Materials Database", "space_group": "P-3m1", "cell": {"a": 3.638, "c": 8.911}, "sites": [["Pr", "2d", "1/3", "2/3", 0.3307], ["Sm", "1a", 0, 0, 0], ["N", "1b", 0, 0, 0.5], ["N", "2d", "1/3", "2/3", 0.8388]]}}, "notes_on_the_results": {"notes": ["With a gap as narrow as this crystal's, r²SCAN can put the wrong valley lowest, as it does in Ge.", "Through its 6 N, Pr shares edges with 9 Pr and 3 Sm, and corners with 3 Pr (Pr–N–Pr 180°) and 3 Sm. Through its 6 N, Sm shares edges with 6 Pr and 6 Sm, and corners with 6 Pr.", "No moments survive from a start with parallel spins.", "The band gap is indirect, from Γ to M. The least direct gap lies at M.", "In r²SCAN, a gap as narrow as this crystal's is often half the real one, or less."]}, "run_times": {"relaxation_and_ground_state": ["The learned potential PET-OMat, first guess at the structure, which DFT may not use (6 atoms): 10 s on 4 vCPUs (Intel Xeon).", "Our DFT code, r²SCAN single point, 3 runs (6 atoms): from 4 s (144 k-points, spin-polarised) to 4 s (450 k-points) on 4 vCPUs (AMD EPYC), summing to 12 s.", "Our DFT code, r²SCAN relaxation (6 atoms, 450 k-points, 6 steps): 9 s on 4 vCPUs (AMD EPYC).", "Our DFT code, r²SCAN single point with band energies, 3 runs (6 atoms, 243 k-points): from 4 s (bands at 5 k-points) to 8 s (bands at 140 k-points) on 4 vCPUs (AMD EPYC), summing to 18 s.", "Together these used 3.3 vCPU-minutes."]}}